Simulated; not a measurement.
{"formula": "Ga2V3O8", "space_group": "C2/c", "property": "lattice thermal conductivity", "of": {"temperature_K": 600}, "method": {"name": "the phonons' Boltzmann equation with three-phonon, four-phonon and isotope scattering but none by spins, and wave-like tunnelling between branches, on forces from r²SCAN+U", "program": "The DFT code, phono3py 4.13 and FourPhonon 1.3, with our own scripts for the force constants", "known_error": "Our test against measurement left out runs that failed such a check."}, "notes": ["The crystal is taken as perfectly ordered, and any mixing of its elements on one kind of site, as in a solid solution, would usually lower the conductivity, and greatly if their masses differ widely.", "The forces are those of the ferrimagnetic state that was calculated, at 0 K. Heat that the spins carry is left out, and so is their scattering of phonons. That scattering would lower the lattice's part, above all where the spins are disordered. In our test at 300 K, MnF₂, MnO and MnTe, and NiO and Fe₂O₃ with a U, came out at 0.7 to 1.4 times their measured conductivities, but Cr₂O₃ at 3.4 times.", "An element's sites are numbered in the order in which the structure lists them.", "Wavevectors q are in the reciprocal axes of the conventional cell. After ≡ comes the shortest equivalent one.", "The remaining notes are on the crystal's structure and ground state.", "In our tests on oxides, the gap in r²SCAN with a U missed measured ones by 0.5 eV on average, and was about as often too wide as too narrow.", "r²SCAN+U can choose the wrong magnetic order, or give one to a crystal that really has none.", "With a U, an order of the d orbitals can distort a crystal far more than it really does."], "caution": "Some of these results are doubtful; see the notes after them.", "values": {"conductivity_W_per_m_K": null}, "structure": {"cell": {"a": 5.902, "b": 11.497, "c": 8.255, "beta": 90.3}, "sites": [["Ga", "8f", 0.2472, 0.129, 0.3867], ["V", "4c", 0.25, 0.25, 0], ["V", "4e", 0, 0.3897, 0.25], ["V", "4e", 0, 0.8833, 0.25], ["O", "8f", 0.002, 0.3659, 0.4753], ["O", "8f", 0.0062, 0.1333, 0.9864], ["O", "8f", 0.24, 0.4974, 0.2397], ["O", "8f", 0.2488, 0.2582, 0.2464]], "relaxed_in": "r²SCAN+U (U = 1 eV on V)", "starting_structure": "a calculated one from the Alexandria database"}, "ground_state": {"method": "r²SCAN+U", "program": "dft", "energy_above_hull_meV_per_atom": 27, "magnetic_order": "ferrimagnetic", "kind_of_order_is_decided_in_this_method": false}, "notes_on_the_results": {"notes": ["Those differ slightly, which adds to the error of any difference between the runs, and can by itself fail a check.", "The conductivity isn't settled, since the fitted force constants miss the cubic forces by 27.8%, where the limit is 25%. That is a failure of the fit, which in a magnet or a metal can come of the electrons changing their state as the atoms move.", "The solution itself came to 7.63 W/(m K), as a mean over directions. That and the figures below may be far off, and count as no values. The force constants were fitted to the forces in 68 randomly displaced supercells, with Born charges found by perturbation theory with PBEsol+U, on the crystal as relaxed in that, with a U of 2.4 eV on V.", "By direction, the solution came to 8.45 W/(m K) along a, 5.79 along b and 8.63 along c.", "The heat capacity is 3.52 MJ/(m³ K). In displacements as large as classical thermal motion's, the cubic forces are 23% of the harmonic ones. The strongest bonds set that figure, which says little of a loosely held atom. Over all the modes, most of which carry little heat, the phonons' widths are on average 2.5% of their frequencies. Four-phonon collisions make 7% of the scattering of those that carry the heat.", "Half of the heat is carried by phonons below 70 cm⁻¹, and nine tenths below 158, in a spectrum that reaches 774. Half is carried by free paths of over 48 nm, in modes that hold 0.47% of the heat capacity. Half is carried by phonons that are faster than 3.5 km/s, and half by those that live longer than 11 ps. These medians follow whichever modes still carry the heat, so more scattering can raise them.", "By frequency, 24% of the heat is carried below 50 cm⁻¹, and from there, in steps of 25 cm⁻¹, the shares are 29, 21, 10, 5, 2, 2, 1 and 1%, with 5% above 250. By branch, counted from the lowest at each wavevector, the first 6 carry 24, 31, 24, 5, 3 and 1%, and the other 72 together 12%.", "These are the 8 modes with the largest shares of the heat on this mesh of 210 wavevectors, each with its number of equivalent wavevectors, its frequency, speed and lifetime, and their joint share: branch 3 at q = (0, 0, 1/5), ×2, 57 cm⁻¹, 6.9 km/s, 26 ps, 4.3%; branch 2 at q = (0, 0, 1/5), ×2, 33 cm⁻¹, 4.2 km/s, 57 ps, 3.4%; branch 3 at q = (0, 1/3, 0), ×2, 69 cm⁻¹, 6.8 km/s, 17 ps, 3.3%; branch 1 at q = (0, 0, 1/5), ×2, 30 cm⁻¹, 3.7 km/s, 68 ps, 3.1%; branch 2 at q = (1/7, 0, 0), ×2, 34 cm⁻¹, 4.1 km/s, 54 ps, 3.1%; branch 3 at q = (1/7, 0, 0), ×2, 60 cm⁻¹, 7.2 km/s, 18 ps, 3.0%; branch 2 at q = (1/7, 1/3, 0), ×4, 51 cm⁻¹, 3.9 km/s, 30 ps, 3.0%; branch 3 at q = (0, 1/3, 1/5), ×4, 89 cm⁻¹, 6.3 km/s, 11 ps, 2.8%. The modes nearest Γ also stand for the longer waves that the mesh misses, so their shares, and those of the lowest frequencies, depend on the mesh.", "It would be 7% higher without four-phonon scattering, the same with one isotope of each element, and the same by relaxation times. Tunnelling between modes gives 8% of it, or 0.63 W/(m K), which is left out of the shares of the heat above. Our own correction for the longest sound waves, which phono3py's mesh samples poorly, gives 18% of the conductivity. In grains of 100 nm, whose walls scatter every phonon, it is 4.91 W/(m K), or 64% as much. That includes 0.63 W/(m K) of tunnelling, which was calculated again with the walls' scattering added to the modes' widths. Of the heat in those grains, tunnelling aside, half is carried below 85 cm⁻¹ and nine tenths below 222, and the lowest three branches carry 69%. With tunnelling, the conductivity within such a grain is 5.73 W/(m K) along a, 3.59 along b and 5.42 along c. Tunnelling isn't calculated again for the mean values without four-phonon scattering and with one isotope of each element, but is held at 0.63 W/(m K).", "By the fitted force constants, the lowest optical mode at Γ is 110 cm⁻¹, moving the atoms mostly along b, with 52% of its kinetic energy on Ga, 32% on V (18% on V2 and 15% on V3) and 15% on O; and the lowest mode of the waves that double the cell, at the zone-boundary point q = (1, 0, 0) ≡ (0, 1, 0), is 71 cm⁻¹, moving the atoms mostly along a, with 39% of its kinetic energy on V (15% on V2 and 13% on V3), 34% on Ga and 27% on O. A mode can be low because its atoms are heavy, so these shares needn't show which atom is held most loosely.", "A separate calculation of its harmonic spectrum, by frozen waves, found no imaginary mode at its own wavevectors.", "The remaining notes are on the crystal's structure and ground state.", "The crystal's relaxation began in space group Cmce with 26 atoms in the primitive cell, and didn't keep that symmetry.", "The magnetic order is undecided, since the lowest states are too close to rank with confidence.", "The gap depends on the order: in r²SCAN+U and on the same k-points, another state, with opposed spins and no net moment, has a gap that is 0.11 eV wider.", "Against the structure on which the magnetic orders were first compared, the lowest one's relaxation shifts atoms by up to 0.07 Å."]}, "run_times": {"this_property": ["Drawing of randomly displaced supercells: 3 s on 4 vCPUs (AMD EPYC).", "r²SCAN+U single point, 72 runs (spin-polarised): from 2.2 min (78 atoms, 3×3×3 k-mesh) to 26 min (130 atoms, 48 k-points) on 16 vCPUs, summing to 8.9 h.", "r²SCAN+U single point (130 atoms, 20 k-points, spin-polarised): 11 min on 32 vCPUs (AMD EPYC).", "r²SCAN+U single point (104 atoms, 24 k-points, spin-polarised): 49 min on 16 vCPUs (AMD EPYC).", "PBEsol+U single point, 2 runs (26 atoms, 45 k-points, spin-polarised): 25 to 26 s each on 4 vCPUs (AMD EPYC).", "PBEsol+U single point, 2 runs (26 atoms, spin-polarised): 25 s (160 k-points) and 31 s (192 k-points) on 16 vCPUs (AMD EPYC).", "PBEsol+U search for the lowest filling of the orbitals (26 atoms, 12 k-points, spin-polarised, light settings): 3.0 min on 4 vCPUs (AMD EPYC).", "PBEsol+U relaxation (26 atoms, 60 k-points, spin-polarised, 8 steps): 32 s on 16 vCPUs (AMD EPYC).", "PBEsol+U single point with band energies, 3 runs (26 atoms, 160 k-points, spin-polarised): from 22 s (bands at 15 k-points) to 55 s (bands at 147 k-points) on 16 vCPUs (AMD EPYC), summing to 1.8 min.", "PBEsol+U DFPT permittivity and Born charges with their ground state (26 atoms, 160 k-points, further k-points of its own for the field's response, spin-polarised): 4.5 min on 16 vCPUs (AMD EPYC).", "phono3py and FourPhonon, phonon Boltzmann transport with three-phonon scattering and randomly sampled four-phonon processes, after a fit of force constants to given forces (26 atoms, 210 three-phonon q-points): 6.2 min on 16 vCPUs (Intel Xeon).", "Together these used 165 vCPU-hours."]}}